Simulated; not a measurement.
{"formula": "SnV2O6", "space_group": "C2/m", "property": "electronic permittivity and Born charges", "method": {"name": "HSE06 perturbation theory, with the ions held, on the structure from r²SCAN", "program": "dft", "known_error": "In our tests of HSE06 on 15 magnetic insulators, beside four in which it gave no value or didn't finish, the electronic permittivity was typically 6% from the measured one, and no crystal's mean error was much over 10%, except in two compounds of Eu, whose values were 20 and 51% too high."}, "notes": ["HSE06, or a U, can also open a gap in a crystal that is really a metal, and an insulator's response then doesn't apply to it.", "The remaining notes are on the crystal's structure and ground state.", "Without a U, r²SCAN can turn an insulating oxide or halide with moments into a metal.", "r²SCAN can give a metal moments that are too large, or that the real one lacks, and can choose the wrong order."], "caution": "Some of these results are doubtful; see the notes after them.", "structure": {"cell": {"a": 9.637, "b": 3.471, "c": 6.721, "beta": 116.88}, "sites": [["Sn", "2a", 0, 0, 0], ["V", "4i", 0.1663, 0, 0.6128], ["O", "4i", 0.0211, 0, 0.7076], ["O", "4i", 0.3024, 0, 0.4269], ["O", "4i", 0.3529, 0, 0.8893]], "relaxed_in": "r²SCAN", "starting_structure": "a calculated one from the Alexandria database"}, "values": {"electronic_permittivity": null, "refractive_index": null, "principal_refractive_indices": null, "birefringence": null, "reflectance_below_the_gap": null, "electronic_polarisability_Å3_per_formula_unit": null, "electronic_permittivity_tensor": null, "born_charges_e": null}, "ground_state": {"method": "r²SCAN", "program": "dft", "energy_above_hull_meV_per_atom": 88, "magnetic_order": "ferromagnetic", "kind_of_order_is_decided_in_this_method": false}, "notes_on_the_results": {"notes": ["No permittivity is given. In HSE06 this magnet came out with no gap, or almost none. Its states weren't searched in that functional, so that needn't be the lowest.", "The crystal has no gap in r²SCAN, and a separate run found one of 1.60 eV in HSE06. That gap is from a start with the d or f orbitals filled another way, which ends 55 meV per atom below the usual start, with no atom moved. That gap is without spin–orbit coupling, which could narrow or close it. A run from such a start needn't keep the magnetic order.", "The remaining notes are on the crystal's structure and ground state.", "The magnetic order is undecided, since the lowest states are too close to rank with confidence."]}, "run_times": {"this_property": ["HSE06 single point (9 atoms, 100 k-points, spin-polarised): 21 s on 16 vCPUs (AMD EPYC)."]}}